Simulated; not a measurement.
{"formula": "Ba2CaPd3O6", "space_group": "Fmmm", "property": "band gap", "method": {"name": "HSE06, without phonons or spin–orbit coupling, but for the values that name the coupling", "program": "dft", "known_error": "We have no test on such crystals, and in our tests on nine compounds of Pd, Pt or Ir without moments, none an oxide, fluoride or chloride, HSE06 missed the measured gap by 0.3 eV on average, either way."}, "notes": ["If this gap lies between the filled and the empty d levels of Pd, excitations within that shell can absorb light far below it.", "HSE06's band edges were sought on its k-mesh, at points where the ground state's bands lie at or near their edges, and where its own levels pointed to a narrower gap. So a place that symmetry doesn't fix is usually taken from those bands, and is only rough.", "Coordinates of k are in the reciprocal axes of the conventional cell."], "structure": {"cell": {"a": 8.768, "b": 11.472, "c": 15.015}, "sites": [["Ba", "8f", 0.25, 0.25, 0.25], ["Ba", "8h", 0, 0.2319, 0], ["Ca", "8i", 0, 0, 0.3291], ["Pd", "8g", 0.3257, 0, 0], ["Pd", "16n", 0.1584, 0, 0.1516], ["O", "16m", 0, 0.1175, 0.1947], ["O", "32p", 0.1875, 0.1171, 0.3986]], "relaxed_in": "r²SCAN", "starting_structure": "a measured one from the Crystallography Open Database"}, "values": {"band_gap_eV": 3.06, "gap_type": "indirect", "valence_top_at": "near k = (0.67, 0, 0.85)", "conduction_bottom_at": "zone-boundary point k = (0, 1, 1)", "least_direct_gap_eV": 3.15, "least_direct_gap_at": "near k = (0.52, 0, 0.67)", "band_gap_with_spin_orbit_eV": 3.05}, "ground_state": {"method": "r²SCAN", "program": "dft", "energy_above_hull_meV_per_atom": 0, "band_gap_eV": 1.71, "magnetic_order": "none"}, "notes_on_the_results": {"notes": ["The gap with spin–orbit coupling is HSE06's, less the 0.01 eV that the coupling takes from the gap in r²SCAN on this structure."]}, "run_times": {"this_property": ["HSE06 single point with band energies (24 atoms, 32 k-points, bands at 5 k-points): 54 s on 16 vCPUs (AMD EPYC).", "r²SCAN+SOC single point with band energies (24 atoms, 32 k-points, with a search for the band edges over many further k-points): 35 s on 16 vCPUs (AMD EPYC).", "Together these used 24 vCPU-minutes.", "Of these, the runs added for a study of the band edges with spin–orbit coupling (methods run: r²SCAN+SOC) used 9.3 vCPU-minutes.", "A calculation may also rest on runs that weren't added for it."]}}